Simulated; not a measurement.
{"material": "Os(0001) on C(111) (diamond structure)", "family": "metal films on covalent crystals", "design": {"metal": "Os(0001)", "substrate": "diamond(111)"}, "interface": "Os(0001) on C(111) (diamond structure)", "metal_structure": "hcp", "model": "A clean film on a clean face, at 0 K. It is strained to a common cell with at least six of its atoms to a layer, and never to a smaller one or a multiple of that, even where the two lattices match, so it usually meets the face at many different sites. The work of adhesion is the work to part them, or twice the metal's surface energy if that is less. The contact angle follows from it by the Young–Dupré equation.", "method": "r²SCAN+rVV10 with PAW at 450 eV, in the DFT code. The learned potential PET-MAD searched for the face's reconstruction and the film's placing, and DFT relaxed the lowest that it found, with the ceramic's lower half held and the film's outer layers rigid. There is no dipole correction. The ceramic's surface energy is for a slab 32 Å thick, with four times the layers of the one under the film and all its atoms free, by r²SCAN+rVV10, with its own PAW datasets and a smooth cutoff centred on 450 eV, with a dipole correction and 0.05 eV of smearing. A slab half as thick gives the same within 1%. Each material's crystal, the ceramic's surface energy, the metal's and an insulator's band edges were calculated once beforehand, and aren't among this design's timed runs. The crystals and edges are from the DFT code, and a surface energy whose method isn't given above is from the DFT code.", "check_against_measurements": {"summary": "This method failed its check. The work of adhesion was compared with published wetting, mostly read at second hand. Nearly all is of liquid drops, whose works were divided by 0.78, the median ratio of the liquids' measured tensions to the calculated surface energies. On 27 pairs, changes were 0.65 J/m² off, where 0.45 was allowed and predicting none gives 0.61, and the values were 0.7 J/m² too high on average, perhaps because the measured faces were oxidised. Changes of metal on one crystal were 0.44 off, against 0.70, and changes of crystal 0.92, against 0.36. The angle was not scored, and the height and the barrier are unchecked. Only six of the listed crystals were compared, and no film of Sb, Bi or a compound.", "properties": {}}, "caution": "Some of these results are doubtful; see the notes after them.", "work_of_adhesion_J_per_m2": 2.58, "work_to_part_J_per_m2": 2.58, "work_to_part_before_sides_relax_J_per_m2": 3.88, "work_to_part_by_PET_MAD_J_per_m2": 1.84, "given_back_as_sides_relax_J_per_m2": {"film": 0.35, "ceramic": 0.95}, "contact_angle_degrees": 107, "metal_surface_energy_J_per_m2": 3.64, "ceramic_surface_energy_mean_of_both_faces_J_per_m2": 4.15, "first_layer_above_highest_ceramic_atom_angstrom": 2.01, "first_layer_to_nearest_ceramic_atom": {"Os–C": {"least_angstrom": 2.09, "mean_angstrom": 2.36, "film_atoms": 10, "film_atoms_near_the_least": 7, "near_means_within_angstrom": 0.35}}, "in_the_top_angstrom_of_a_cell_of_the_bare_face": "4 C", "area_angstrom2": 65.8, "film_principal_strains": [0.064, -0.0424], "angle_as_laid_between_film_shortest_in_plane_bond_and_face_shortest_repeat_degrees": 17.5, "k_mesh": [4, 3, 1], "electron_barrier_with_HSE06_edges_eV": 4.13, "ceramic_HSE06_gap_on_its_mesh_eV": 5.34, "barrier_range_over_the_middle_atoms_eV": 0.34, "barrier_definition": "The bulk's HSE06 conduction edge, lined up on the electrostatic potential at the slab's middle atoms, less the slab's r²SCAN+rVV10 Fermi level. The range is the span of those atoms' line-ups. That span is between single sites of a thin, relaxed slab, and isn't the mean's error. In 173 test designs the innermost atoms alone moved the mean by at most about 0.25 eV.", "bulk_HSE06_and_r2SCAN_edges_seconds_on_16_CPUs": 7, "structure_relaxed_by_PET_MAD": {"cell_angstrom": [[3.774, 6.537, 0.0], [-6.29, 6.537, 0.0], [0.0, 0.0, 26.797]], "elements": ["C", "C", "C", "C", "C", "C", "C", "C", "C", "C", "C", "C", "C", "C", "C", "C", "C", "C", "C", "C", "C", "C", "C", "C", "C", "C", "C", "C", "C", "C", "C", "C", "C", "C", "C", "C", "C", "C", "C", "C", "C", "C", "C", "C", "C", "C", "C", "C", "C", "C", "C", "C", "C", "C", "C", "C", "C", "C", "C", "C", "C", "C", "C", "C", "C", "C", "C", "C", "C", "C", "C", "C", "C", "C", "C", "C", "C", "C", "C", "C", "C", "C", "C", "C", "C", "C", "C", "C", "C", "C", "C", "C", "C", "C", "C", "C", "Os", "Os", "Os", "Os", "Os", "Os", "Os", "Os", "Os", "Os", "Os", "Os", "Os", "Os", "Os", "Os", "Os", "Os", "Os", "Os", "Os", "Os", "Os", "Os", "Os", "Os", "Os", "Os", "Os", "Os", "Os", "Os", "Os", "Os", "Os", "Os", "Os", "Os", "Os", "Os"], "positions_angstrom": [[0.572, 5.48, 5.502], [1.83, 7.659, 5.502], [-0.686, 3.302, 5.502], [-3.202, 7.659, 5.502], [-1.944, 9.838, 5.502], [-4.46, 5.48, 5.502], [-3.106, 11.962, 6.195], [-5.622, 7.604, 6.195], [-4.364, 9.783, 6.195], [-0.59, 7.604, 6.195], [-3.106, 3.247, 6.195], [-1.848, 5.425, 6.195], [-0.653, 4.736, 5.5], [0.605, 6.915, 5.5], [-1.911, 2.557, 5.5], [-4.427, 6.915, 5.5], [-3.169, 9.094, 5.5], [-1.911, 11.272, 5.5], [1.758, 4.796, 6.2], [3.016, 6.975, 6.2], [0.5, 2.618, 6.2], [-2.016, 6.975, 6.2], [-0.758, 9.154, 6.2], [-3.274, 4.796, 6.2], [-1.32, 5.12, 7.734], [-0.063, 7.299, 7.734], [-2.578, 2.941, 7.734], [-5.094, 7.299, 7.734], [-3.836, 9.478, 7.734], [-2.578, 11.657, 7.734], [1.295, 5.063, 7.754], [2.553, 7.242, 7.754], [0.037, 2.884, 7.754], [-2.479, 7.242, 7.754], [-1.221, 9.421, 7.754], [-3.737, 5.063, 7.754], [-2.516, 4.358, 8.259], [-1.258, 6.537, 8.259], [-0.0, 8.715, 8.259], [0.0, 0.0, 8.259], [1.258, 2.179, 8.259], [2.516, 4.358, 8.259], [-0.0, 4.358, 8.259], [1.258, 6.537, 8.259], [-1.258, 2.179, 8.259], [-3.774, 6.537, 8.259], [-2.516, 8.715, 8.259], [-1.258, 10.894, 8.259], [-2.52, 4.36, 9.91], [-1.264, 6.538, 9.915], [-0.002, 8.718, 9.91], [-0.005, 0.002, 9.912], [1.257, 2.181, 9.911], [2.514, 4.358, 9.91], [-0.008, 4.365, 9.741], [1.248, 6.539, 9.743], [-1.261, 2.183, 9.74], [-3.784, 6.54, 9.744], [-2.521, 8.717, 9.739], [-1.267, 10.902, 9.738], [0.042, 5.784, 10.325], [1.313, 7.958, 10.312], [-1.206, 3.603, 10.314], [-3.724, 7.961, 10.323], [-2.461, 10.135, 10.306], [-4.991, 5.786, 10.327], [2.466, 5.836, 10.344], [-0.042, 1.48, 10.345], [1.209, 3.662, 10.341], [-1.304, 8.016, 10.342], [-0.051, 10.202, 10.335], [-2.568, 5.836, 10.351], [-0.592, 6.146, 12.773], [0.712, 8.338, 12.676], [-1.842, 3.916, 12.7], [-4.294, 8.317, 12.805], [-3.102, 10.508, 12.614], [-5.615, 6.148, 12.82], [1.983, 6.114, 11.844], [-0.503, 1.757, 11.831], [0.734, 3.934, 11.836], [-1.773, 8.284, 11.835], [-0.538, 10.48, 11.838], [-3.047, 6.104, 11.841], [-1.972, 5.451, 12.804], [-0.651, 7.637, 12.715], [-3.156, 3.261, 12.609], [-5.708, 7.695, 12.813], [-4.403, 9.847, 12.694], [-3.202, 11.976, 12.715], [0.54, 5.494, 11.854], [1.824, 7.669, 11.823], [-0.705, 3.313, 11.819], [-3.223, 7.669, 11.83], [-1.956, 9.844, 11.822], [-4.506, 5.51, 11.847], [-0.677, 7.301, 14.804], [-1.25, 9.891, 14.967], [-3.749, 10.749, 14.593], [1.097, 12.043, 14.864], [-1.648, 12.522, 14.933], [-4.301, 13.292, 14.945], [0.329, 14.567, 14.815], [-2.278, 15.07, 14.86], [1.358, 9.409, 14.569], [-2.652, 17.756, 14.98], [0.852, 7.858, 16.971], [0.402, 10.465, 16.932], [-2.324, 11.029, 16.995], [2.485, 12.36, 16.992], [-0.113, 13.083, 16.976], [-2.804, 13.665, 16.99], [-1.824, 8.406, 16.973], [-0.652, 15.698, 16.939], [-3.347, 16.25, 16.984], [-4.879, 11.765, 16.986], [-0.72, 7.354, 19.142], [-1.223, 9.968, 19.142], [-3.865, 10.622, 19.142], [0.916, 11.929, 19.142], [-1.726, 12.583, 19.142], [-4.368, 13.236, 19.142], [0.412, 14.544, 19.142], [-2.229, 15.197, 19.142], [1.419, 9.314, 19.142], [-2.732, 17.812, 19.142], [0.874, 7.789, 21.297], [0.37, 10.404, 21.297], [-2.271, 11.058, 21.297], [2.509, 12.365, 21.297], [-0.133, 13.018, 21.297], [-2.774, 13.672, 21.297], [-1.768, 8.443, 21.297], [-0.636, 15.633, 21.297], [-3.278, 16.287, 21.297], [-4.913, 11.711, 21.297]]}, "structure_relaxed_by_DFT": {"cell_angstrom": [[3.774, 6.537, 0.0], [-6.29, 6.537, 0.0], [0.0, 0.0, 26.797]], "elements": ["C", "C", "C", "C", "C", "C", "C", "C", "C", "C", "C", "C", "C", "C", "C", "C", "C", "C", "C", "C", "C", "C", "C", "C", "C", "C", "C", "C", "C", "C", "C", "C", "C", "C", "C", "C", "C", "C", "C", "C", "C", "C", "C", "C", "C", "C", "C", "C", "C", "C", "C", "C", "C", "C", "C", "C", "C", "C", "C", "C", "C", "C", "C", "C", "C", "C", "C", "C", "C", "C", "C", "C", "C", "C", "C", "C", "C", "C", "C", "C", "C", "C", "C", "C", "C", "C", "C", "C", "C", "C", "C", "C", "C", "C", "C", "C", "Os", "Os", "Os", "Os", "Os", "Os", "Os", "Os", "Os", "Os", "Os", "Os", "Os", "Os", "Os", "Os", "Os", "Os", "Os", "Os", "Os", "Os", "Os", "Os", "Os", "Os", "Os", "Os", "Os", "Os", "Os", "Os", "Os", "Os", "Os", "Os", "Os", "Os", "Os", "Os"], "positions_angstrom": [[0.572, 5.48, 5.502], [1.83, 7.659, 5.502], [-0.686, 3.302, 5.502], [-3.202, 7.659, 5.502], [-1.944, 9.838, 5.502], [-4.46, 5.48, 5.502], [-3.106, 11.962, 6.195], [-5.622, 7.604, 6.195], [-4.364, 9.783, 6.195], [-0.59, 7.604, 6.195], [-3.106, 3.247, 6.195], [-1.848, 5.425, 6.195], [-0.653, 4.736, 5.5], [0.605, 6.915, 5.5], [-1.911, 2.557, 5.5], [-4.427, 6.915, 5.5], [-3.169, 9.094, 5.5], [-1.911, 11.272, 5.5], [1.758, 4.796, 6.2], [3.016, 6.975, 6.2], [0.5, 2.618, 6.2], [-2.016, 6.975, 6.2], [-0.758, 9.154, 6.2], [-3.274, 4.796, 6.2], [-1.32, 5.12, 7.734], [-0.063, 7.299, 7.734], [-2.578, 2.941, 7.734], [-5.094, 7.299, 7.734], [-3.836, 9.478, 7.734], [-2.578, 11.657, 7.734], [1.295, 5.063, 7.754], [2.553, 7.242, 7.754], [0.037, 2.884, 7.754], [-2.479, 7.242, 7.754], [-1.221, 9.421, 7.754], [-3.737, 5.063, 7.754], [-2.516, 4.358, 8.259], [-1.258, 6.537, 8.259], [0.0, 8.715, 8.259], [0.0, 0.0, 8.259], [1.258, 2.179, 8.259], [2.516, 4.358, 8.259], [0.0, 4.358, 8.259], [1.258, 6.537, 8.259], [-1.258, 2.179, 8.259], [-3.774, 6.537, 8.259], [-2.516, 8.715, 8.259], [-1.258, 10.894, 8.259], [-2.517, 4.36, 9.905], [-1.263, 6.537, 9.908], [-0.0, 8.717, 9.906], [-0.002, 0.001, 9.907], [1.26, 2.18, 9.905], [2.515, 4.358, 9.907], [-0.008, 4.364, 9.739], [1.248, 6.539, 9.741], [-1.26, 2.182, 9.737], [-3.785, 6.541, 9.738], [-2.522, 8.718, 9.736], [-1.266, 10.902, 9.737], [0.043, 5.782, 10.326], [1.315, 7.957, 10.313], [-1.204, 3.603, 10.314], [-3.722, 7.96, 10.318], [-2.46, 10.136, 10.308], [-4.988, 5.785, 10.322], [2.467, 5.836, 10.343], [-0.04, 1.479, 10.344], [1.209, 3.66, 10.342], [-1.305, 8.016, 10.341], [-0.049, 10.201, 10.338], [-2.57, 5.837, 10.345], [-0.601, 6.143, 12.761], [0.712, 8.326, 12.663], [-1.842, 3.918, 12.689], [-4.274, 8.315, 12.801], [-3.095, 10.512, 12.609], [-5.598, 6.147, 12.8], [1.99, 6.112, 11.843], [-0.492, 1.753, 11.834], [0.744, 3.929, 11.839], [-1.768, 8.279, 11.831], [-0.534, 10.48, 11.841], [-3.044, 6.102, 11.834], [-1.983, 5.451, 12.79], [-0.646, 7.627, 12.705], [-3.147, 3.251, 12.611], [-5.691, 7.697, 12.811], [-4.395, 9.845, 12.694], [-3.183, 11.987, 12.71], [0.545, 5.488, 11.851], [1.831, 7.666, 11.823], [-0.701, 3.309, 11.822], [-3.22, 7.67, 11.827], [-1.949, 9.842, 11.826], [-4.504, 5.511, 11.838], [-0.695, 7.307, 14.804], [-1.287, 9.892, 14.932], [-3.767, 10.744, 14.58], [1.055, 12.042, 14.852], [-1.669, 12.532, 14.916], [-4.321, 13.268, 14.926], [0.305, 14.562, 14.838], [-2.3, 15.078, 14.867], [1.338, 9.377, 14.57], [-2.697, 17.737, 14.933], [0.83, 7.844, 16.943], [0.356, 10.444, 16.912], [-2.328, 11.044, 16.964], [2.455, 12.362, 16.969], [-0.146, 13.068, 16.964], [-2.826, 13.677, 16.977], [-1.831, 8.429, 16.946], [-0.679, 15.686, 16.948], [-3.34, 16.282, 16.965], [-4.934, 11.74, 16.942], [-0.738, 7.354, 19.079], [-1.242, 9.968, 19.079], [-3.883, 10.622, 19.079], [0.897, 11.93, 19.079], [-1.745, 12.583, 19.079], [-4.386, 13.237, 19.079], [0.394, 14.544, 19.079], [-2.248, 15.198, 19.079], [1.4, 9.315, 19.079], [-2.751, 17.812, 19.079], [0.855, 7.79, 21.234], [0.352, 10.404, 21.234], [-2.29, 11.058, 21.234], [2.49, 12.365, 21.234], [-0.151, 13.019, 21.234], [-2.793, 13.673, 21.234], [-1.787, 8.443, 21.234], [-0.654, 15.634, 21.234], [-3.296, 16.287, 21.234], [-4.932, 11.712, 21.234]]}, "notes_on_the_results": {"warnings": ["The ceramic's top, from which the height is taken, is at its highest C, and 0.25 Å above the bare face's. Of the atoms in its outer 1 Å, 10 of 24 C have risen by 0.11 to 0.25 Å. The rest have kept their heights within 0.1 Å.", "The film lies on a thinner slab than the surface energy is for, and wasn't tried on a thicker one."]}, "run_times": ["search of a film's placings with PET-MAD (136 atoms): 171 s on 16 vCPUs (AMD EPYC).", "r²SCAN+rVV10 relaxation of a slab, 5 runs (40 to 136 atoms): 25 to 293 s each on 16 vCPUs (AMD EPYC, Intel Xeon).", "r²SCAN+rVV10 levels of a slab (136 atoms): 82 s on 16 vCPUs (Intel Xeon)."]}